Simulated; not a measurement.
{"formula": "Y2Pd3AuAl4", "space_group": "P-4m2", "property": "relaxed structure and formation energy", "method": {"name": "r²SCAN", "program": "dft", "known_error": "On alloys and other crystals with few anions or none in our tests, it missed measured formation enthalpies by 0.05 eV per atom and volumes by 1.5% on average. Its competing phases and elements may have used any of our builds. Put on one zero, their energies agreed within 0.13 meV per atom in nine of ten, but about one magnetic run in fifty ended in another state."}, "notes": ["A learned potential took the relaxation's first steps, and DFT finished it. No distortion of lower symmetry was looked for, except any that an order of spins or orbitals brings, so the crystal may be unstable against one.", "The values with spin–orbit coupling rest on a further run, with no atom moved. All the others leave it out.", "The hull is built from a list of measured and predicted phases of these elements, in the same method. Most of those were relaxed by a learned potential and then loosely by DFT, which in a few left the potential's cell as it was.", "In our tests the cohesive energies of 22 transition metals missed by 0.4 eV per atom on average, and a compound carries its elements' errors in proportion.", "The states at the Fermi level are averaged over about 0.1 eV.", "A label such as Pd1 counts that element's sites, in the structure's order.", "The formation energy is relative to hcp Y (ferromagnetic in r²SCAN, unlike the real metal; the moments lower that metal by about 40 meV per Y atom), fcc Pd (ferromagnetic in r²SCAN, unlike the real metal; the moments lower that metal by about 10 meV per Pd atom), fcc Au and fcc Al.", "Our list of phases has no other structure of this formula, so none was compared."], "structure": {"cell": {"a": 4.268, "c": 10.257}, "sites": [["Y", "2g", 0, 0.5, 0.2528], ["Pd", "1a", 0, 0, 0], ["Pd", "2g", 0, 0.5, 0.6304], ["Au", "1b", 0.5, 0.5, 0], ["Al", "1c", 0.5, 0.5, 0.5], ["Al", "1d", 0, 0, 0.5], ["Al", "2g", 0, 0.5, 0.8668]], "relaxed_in": "r²SCAN", "before_relaxation": {"source": "a calculated one from the Alexandria database", "space_group": "P-4m2", "cell": {"a": 4.197, "c": 10.766}, "sites": [["Y", "2g", 0, 0.5, 0.257], ["Pd", "1a", 0, 0, 0], ["Pd", "2g", 0, 0.5, 0.6345], ["Au", "1b", 0.5, 0.5, 0], ["Al", "1c", 0.5, 0.5, 0.5], ["Al", "1d", 0, 0, 0.5], ["Al", "2g", 0, 0.5, 0.8643]]}}, "values": {"formation_energy_eV_per_atom": -0.857, "energy_above_hull_meV_per_atom": 61, "cohesive_energy_eV_per_atom": 4.69, "band_gap_eV": 0.0, "states_at_fermi_level_per_eV_per_atom": 0.6, "unenhanced_sommerfeld_coefficient_mJ_per_K2_per_mol_of_atoms": 1.41, "density_g_per_cm3": 7.13, "volume_Å3_per_atom": 18.68, "magnetic_order": "none", "formation_energy_with_spin_orbit_eV_per_atom": -0.864, "band_gap_with_spin_orbit_eV": 0.0, "states_at_fermi_level_with_spin_orbit_per_eV_per_atom": 0.59, "dimensions_of_bonding": 3, "is_polar": false, "nearest_neighbours_Å": {"Pd–Al": 2.42, "Au–Al": 2.53, "Y–Pd": 3.25}, "neighbours": {"Y": "6 Pd (4 at 3.25 and 2 at 3.36 Å), 8 Al (4 at 3.26 and 4 at 3.31 Å) and 2 Au at 3.36 Å", "Pd1": "4 Al at 2.53 Å, 4 Au at 3.02 Å and 4 Y at 3.36 Å [distorted cuboctahedron]", "Pd2": "5 Al (1 at 2.42 and 4 at 2.52 Å) and 4 Y at 3.25 Å", "Au": "4 Al at 2.53 Å, 4 Pd at 3.02 Å and 4 Y at 3.36 Å [distorted cuboctahedron]", "Al1 and Al2": "4 Pd at 2.52 Å, 4 Al at 3.02 Å and 4 Y at 3.31 Å [distorted cuboctahedron]", "Al3": "3 Pd (1 at 2.42 and 2 at 2.53 Å), 2 Au at 2.53 Å and 4 Y at 3.26 Å"}, "lowest_mixture_of_other_formulas": [{"formula": "YAuAl", "space_group": "Pnma", "share_of_atoms": 0.3, "formation_energy_eV_per_atom": -0.885, "structure_is_from": "the Materials Project"}, {"formula": "YPd2Al3", "space_group": "P6/mmm", "share_of_atoms": 0.3, "formation_energy_eV_per_atom": -0.902, "structure_is_by_analogy": true}, {"formula": "YPd3Al2", "space_group": "P6_3/mmc", "share_of_atoms": 0.3, "formation_energy_eV_per_atom": -0.964, "structure_is_from": "OQMD"}, {"formula": "PdAl", "space_group": "P2_13", "share_of_atoms": 0.1, "formation_energy_eV_per_atom": -0.926, "structure_is_from": "the Materials Project"}], "energy_above_that_mixture_meV_per_atom": 61}, "notes_on_the_results": {"notes": ["No lower state came from starting with parallel or opposed spins."]}, "run_times": {"relaxation_and_ground_state": ["The learned potential PET-MAD, first guess at the structure, which DFT may not use (10 atoms): 12 s on 4 vCPUs (AMD EPYC).", "r²SCAN single point, 8 runs (10 atoms): from 11 s (196 k-points, light settings) to 27 s (192 k-points, spin-polarised, light settings) on 4 vCPUs (AMD EPYC), summing to 2.6 min.", "r²SCAN single point, 4 runs (20 atoms, spin-polarised, light settings): from 18 s (98 k-points) to 24 s (96 k-points) on 16 vCPUs (AMD EPYC), summing to 80 s.", "r²SCAN relaxation (10 atoms, 196 k-points, 5 steps): 32 s on 4 vCPUs (AMD EPYC).", "r²SCAN single point with band energies (10 atoms, 256 k-points, bands at 126 k-points): 22 s on 16 vCPUs (AMD EPYC).", "r²SCAN single point with density of states (10 atoms, 147 k-points, 1,176-point k-mesh for the density of states): 21 s on 4 vCPUs (AMD EPYC).", "r²SCAN+SOC single point with density of states (10 atoms, 147 k-points, 1,176-point k-mesh for the density of states): 32 s on 16 vCPUs (AMD EPYC).", "Together these used 50 vCPU-minutes."]}}